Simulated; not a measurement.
{"film": "fluorosilicate glass (SiOF) with 7% F", "gas": "H₂", "bond": "Si–F", "reaction": "Si–F + H₂ → Si–H + HF", "method": "Plane-wave PAW DFT in VASP 6.6.1, at Γ, in fixed periodic cells with one molecule and no spin. The learned potential PET-MAD, with D3(BJ), proposed paths from each bond's roomiest sides, chose the bonds that DFT repeats, and chose the optimiser's steps. r²SCAN+rVV10 converged every minimum and saddle on its own forces at 400 eV, and relaxed down both sides of each saddle. Vibrations, and the energies that an outcome or a doubt quotes, are also at those settings. The other energies are single points at those structures, at 600 eV and with harder PAW datasets for most non-metals, in r²SCAN+rVV10, r²SCAN, rev-vdW-DF2 and PBE0-D3(BJ), of which the last three may prefer other structures. The top and the products were also tried as a triplet and with opposed spins, in r²SCAN+rVV10.", "cells": "The film is modelled by 5 periodic cells, with no surface, which were chosen from 12 for a low energy and a wide gap. Each was built from chosen groups, with no dangling bond, by Wooten, Winer and Weaire's bond switching on our own rough springs, at a chosen 2.1 g/cm³, so its chemistry is assumed, and a deposited film has more defects. The learned potential PET-MAD-S 1.6 then relaxed each, with or without a brief anneal, and kept whichever of 50 or more local disturbances lowered it, and r²SCAN+rVV10 relaxed it to zero stress. This record uses 5 of them, with their atoms relaxed again in VASP.", "atoms_in_a_cell": {"Si": 36, "F": 8, "O": 68}, "check_against_measurements": "These reactions missed our check against the literature, which is thin, and covers only H₂O and H₂ at Si–O, Ge–O, Si–Si and Si–N. With zero-point energies, r²SCAN+rVV10's lowest energies of reaction were 0.5 to 1.6 eV under four measured enthalpies, in silica, a sodium silicate and amorphous silicon, with one sign right. That mean error of 1.1 eV, or 530% of their size, misses both our first mark of 35% and the looser 0.3 eV that replaced it. Looking afterwards, we found each measured value between our lowest and typical ones, so these quickly made cells' most strained bonds are probably weaker than those that such measurements see. Only two of three measured orders were right, as H₂ came out harder to free from silicon than from its nitride. Two barriers met their mark of 25% on average, which says little: H₂'s release from silicon was 36% too high, and SiO₂'s typical barrier for H₂O matched a value that a model only extrapolates from the growth of cracks.", "known_errors": "In 14 such reactions of small molecules, all four functionals put the top too low against CCSD(T), by 0.16 to 0.23 eV on average (12 to 18%). So their agreement doesn't bound the error, and a rate may be 10³ to 10⁴ times too high at 25 °C, though tunnelling would raise the true one. Their energies of reaction were 0.03 to 0.05 eV off (4 to 8%). At 26 bonds in films, none of them a sulphide or selenide, our second DFT code agreed in r²SCAN+rVV10 to about 0.01 eV (1 to 2%). So did a 2×2×2 mesh, but for In₂O₃ and silicon's Si–Si, where it was 0.05 to 0.08 eV higher (3 to 13%). The search can miss the molecule's lowest pose near a bond, which leaves a barrier too low. The rest is by the learned potential. In a cell twice as wide, tops moved by 0.05 eV on average (3%) and products by 0.08 eV (13%), mostly down. The choice of random bonds leaves a typical value unsure by about 0.2 eV (11% of a top, and 27% of an energy of reaction), and a lowest value depends on these cells' few most strained bonds. In eight cases of silicon's compounds with no metal, a search with twice the effort moved no lowest or median top or energy of reaction by over 0.07 eV (7% of their mean size).", "definitions": "The molecule H–Y splits across one of the film's bonds M–X, to give M–Y and X–H. Here M is Si, X is F, and Y is the molecule's other H. Energies over the free gas include the strain of making room in a cell of fixed volume, which a surface would spare, and which can outweigh the bonds' own energies in a dense film or for a large molecule. The molecule reacts alone, inside the film. A second molecule, a surface, a charge or a radical can lower the barrier greatly. Other reactions, as where H goes to an atom that isn't bonded to M, weren't searched, and may be easier or end lower. These products too may lie lower once they have moved further apart. The top is the path's highest saddle, and the barrier counts from the lowest minimum found before it, which is usually the intact molecule near the bond or bound to M. Its way through the film to that minimum isn't included, and may be the slower step. The potential also proposed other forms of the molecule and of the products near the path's two ends, and the ways between those and the path weren't followed. The energy of reaction is that of the products' lowest form found, with the molecule that leaves taken to the gas. Where the film relaxed lower once the gas was taken away, energies count from that. Rates are for one bond, by harmonic transition-state theory, with no tunnelling or back reaction. Only the molecule, M, X and X's own H vibrate, none more softly than 60 cm⁻¹. A prefactor goes with the barrier as given, and so holds the zero-point term. The rate at 1 bar is the rate once there times the chance that a molecule is there, in equilibrium with an ideal gas, and free energies have each gas at 1 bar. The film needn't last at these temperatures.", "search": "The cells have 40 such bonds. The potential searched 40 at random. At the random ones it found a saddle at 40. Those counts aren't DFT's.", "summary_eV": {"the lowest top over the free gas": {"r²SCAN+rVV10": 2.45, "r²SCAN": 2.56, "rev-vdW-DF2": 2.35, "PBE0-D3(BJ)": 2.48}, "the barrier at the bond with the lowest top": {"r²SCAN+rVV10": 2.58, "r²SCAN": 2.6, "rev-vdW-DF2": 2.48, "PBE0-D3(BJ)": 2.62}, "the lowest energy of reaction": {"r²SCAN+rVV10": 1.44, "r²SCAN": 1.38, "rev-vdW-DF2": 1.25, "PBE0-D3(BJ)": 1.18}, "a typical top over the free gas": {"r²SCAN+rVV10": 2.57, "r²SCAN": 2.66, "rev-vdW-DF2": 2.47, "PBE0-D3(BJ)": 2.57, "note": "It's over 3 bonds."}, "a typical barrier": {"r²SCAN+rVV10": 2.68, "r²SCAN": 2.69, "rev-vdW-DF2": 2.58, "PBE0-D3(BJ)": 2.69, "note": "It's over 3 bonds."}, "a typical energy of reaction": {"r²SCAN+rVV10": 1.49, "r²SCAN": 1.45, "rev-vdW-DF2": 1.32, "PBE0-D3(BJ)": 1.28, "note": "It's over 3 bonds."}}, "methods_agree_on": {"the sign of the lowest energy of reaction": true, "the sign of a typical energy of reaction": true, "the order of the bonds' tops": true, "the order of their energies of reaction": true}, "bonds": [{"cell": 1, "atoms_M_and_X": [26, 43], "chosen_for": "being typical", "outcome": "The path has one saddle.", "over_the_free_gas_and_the_bare_film_eV": {"before the top": {"r²SCAN+rVV10": -0.1, "r²SCAN": -0.01, "rev-vdW-DF2": -0.1, "PBE0-D3(BJ)": -0.11}, "top": {"r²SCAN+rVV10": 2.56, "r²SCAN": 2.66, "rev-vdW-DF2": 2.48, "PBE0-D3(BJ)": 2.58}, "products": {"r²SCAN+rVV10": 1.51, "r²SCAN": 1.47, "rev-vdW-DF2": 1.35, "PBE0-D3(BJ)": 1.3}}, "barrier_eV": {"r²SCAN+rVV10": 2.66, "r²SCAN": 2.67, "rev-vdW-DF2": 2.58, "PBE0-D3(BJ)": 2.69}, "r²SCAN+rVV10": {"zero-point_energies_to_add_eV": {"before the top": 0.04, "top": 0.12, "products": 0.14}, "top's_imaginary_wavenumber_with_the_rest_of_the_film_held_per_cm": 833, "bare_film": {"M's_neighbours_Å": "F 1.59, O 1.60, O 1.61, O 1.61", "X's_neighbours_Å": "Si 1.59", "distances_Å": {"M–X": 1.59}, "Bader_charges": {"M": 3.28, "X": -0.85}, "gap_at_Γ_eV": {"r²SCAN+rVV10": 6.45, "PBE0-D3(BJ)": 8.47}}, "before the top": {"distances_Å": {"M–X": 1.59, "M–Y": 4.16, "Y–H": 0.75, "X–H": 3.43}, "Bader_charges": {"M": 3.28, "X": -0.85, "Y": -0.01, "H": 0.01}, "Y's_neighbours_Å": "H 0.75", "gap_at_Γ_eV": {"r²SCAN+rVV10": 6.49, "PBE0-D3(BJ)": 8.52}}, "top": {"distances_Å": {"M–X": 1.99, "M–Y": 1.67, "Y–H": 0.97, "X–H": 1.21}, "Bader_charges": {"M": 3.21, "X": -0.77, "Y": -0.48, "H": 0.46}, "gap_at_Γ_eV": {"r²SCAN+rVV10": 6.42, "PBE0-D3(BJ)": 8.4}}, "products": {"distances_Å": {"M–Y": 1.47}, "Bader_charges": {"M": 3.12, "Y": -0.65}, "Y's_neighbours_Å": "Si 1.47", "gap_at_Γ_eV": {"r²SCAN+rVV10": 6.45, "PBE0-D3(BJ)": 8.42}}, "atoms_about_M_at_the_top_Å": "Si(M) 0.00 0.00 0.00; O 1.03 -1.20 0.24; O -0.78 -0.09 -1.42; O 0.92 1.35 -0.14; H(Y) -0.51 0.68 1.43; H(H) -1.12 -0.07 1.39; F(X) -1.50 -1.04 0.78; Si -2.04 -0.88 -2.07; O 0.37 -2.66 2.33; F -1.92 -2.42 -1.76; O -4.08 0.13 1.03", "rates": {"25 °C": {"log10_prefactor_per_s": 9.7, "log10_rate_once_there_per_s": -35.3, "log10_rate_at_1_bar_per_s": -37.6, "its_range_over_the_methods": [-39.2, -36.2], "free_energy_of_reaction_eV": 1.54}, "400 °C": {"log10_prefactor_per_s": 9.7, "log10_rate_once_there_per_s": -10.3, "log10_rate_at_1_bar_per_s": -12.9, "its_range_over_the_methods": [-13.7, -12.3], "free_energy_of_reaction_eV": 1.46}, "900 °C": {"log10_prefactor_per_s": 9.5, "log10_rate_once_there_per_s": -1.9, "log10_rate_at_1_bar_per_s": -4.5, "its_range_over_the_methods": [-4.9, -4.2], "free_energy_of_reaction_eV": 1.38}}}}, {"cell": 3, "atoms_M_and_X": [15, 37], "chosen_for": "a low top", "outcome": "The path has one saddle. The barrier counts from another minimum of the molecule's, which lies 0.42 eV under the path's start.", "over_the_free_gas_and_the_bare_film_eV": {"before the top": {"r²SCAN+rVV10": -0.12, "r²SCAN": -0.04, "rev-vdW-DF2": -0.13, "PBE0-D3(BJ)": -0.14}, "top": {"r²SCAN+rVV10": 2.45, "r²SCAN": 2.56, "rev-vdW-DF2": 2.35, "PBE0-D3(BJ)": 2.48}, "products": {"r²SCAN+rVV10": 1.5, "r²SCAN": 1.45, "rev-vdW-DF2": 1.34, "PBE0-D3(BJ)": 1.27}}, "barrier_eV": {"r²SCAN+rVV10": 2.58, "r²SCAN": 2.6, "rev-vdW-DF2": 2.48, "PBE0-D3(BJ)": 2.62}, "r²SCAN+rVV10": {"zero-point_energies_to_add_eV": {"before the top": 0.03, "top": 0.13, "products": 0.15}, "top's_imaginary_wavenumber_with_the_rest_of_the_film_held_per_cm": 764, "bare_film": {"M's_neighbours_Å": "F 1.59, O 1.60, O 1.60, O 1.62", "X's_neighbours_Å": "Si 1.59", "distances_Å": {"M–X": 1.59}, "Bader_charges": {"M": 3.28, "X": -0.85}, "gap_at_Γ_eV": {"r²SCAN+rVV10": 6.39, "PBE0-D3(BJ)": 8.41}}, "before the top": {"distances_Å": {"M–X": 1.59, "M–Y": 4.19, "Y–H": 0.75, "X–H": 5.24}, "Bader_charges": {"M": 3.28, "X": -0.85, "Y": 0.01, "H": -0.01}, "Y's_neighbours_Å": "H 0.75", "gap_at_Γ_eV": {"r²SCAN+rVV10": 6.44, "PBE0-D3(BJ)": 8.46}}, "top": {"distances_Å": {"M–X": 2.01, "M–Y": 1.66, "Y–H": 0.94, "X–H": 1.25}, "Bader_charges": {"M": 3.21, "X": -0.78, "Y": -0.45, "H": 0.43}, "gap_at_Γ_eV": {"r²SCAN+rVV10": 6.43, "PBE0-D3(BJ)": 8.45}}, "products": {"distances_Å": {"M–Y": 1.47}, "Bader_charges": {"M": 3.12, "Y": -0.65}, "Y's_neighbours_Å": "Si 1.47", "gap_at_Γ_eV": {"r²SCAN+rVV10": 6.44, "PBE0-D3(BJ)": 8.46}}, "atoms_about_M_at_the_top_Å": "Si(M) 0.00 0.00 0.00; O -1.49 -0.54 0.23; O 0.51 0.70 -1.37; O 0.86 -1.38 0.01; H(Y) 0.81 0.46 1.37; H(H) 0.27 1.21 1.26; F(X) -0.63 1.81 0.62; Si 1.17 2.15 -1.67; Si 2.42 -1.74 -0.15; F 1.87 2.63 -0.32; O 3.30 -0.40 0.07; O -3.41 1.26 0.35; O 2.12 -0.18 3.28; O -2.44 3.18 -1.23", "rates": {"25 °C": {"log10_prefactor_per_s": 8.9, "log10_rate_once_there_per_s": -34.7, "log10_rate_at_1_bar_per_s": -36.0, "its_range_over_the_methods": [-37.7, -34.2], "free_energy_of_reaction_eV": 1.53}, "400 °C": {"log10_prefactor_per_s": 9.0, "log10_rate_once_there_per_s": -10.3, "log10_rate_at_1_bar_per_s": -12.2, "its_range_over_the_methods": [-13.0, -11.4], "free_energy_of_reaction_eV": 1.45}, "900 °C": {"log10_prefactor_per_s": 8.9, "log10_rate_once_there_per_s": -2.2, "log10_rate_at_1_bar_per_s": -4.1, "its_range_over_the_methods": [-4.6, -3.7], "free_energy_of_reaction_eV": 1.37}}}}, {"cell": 3, "atoms_M_and_X": [31, 41], "chosen_for": "a low top", "outcome": "The path has one saddle. The barrier counts from another minimum of the molecule's, which lies 0.02 eV under the path's start.", "over_the_free_gas_and_the_bare_film_eV": {"before the top": {"r²SCAN+rVV10": -0.11, "r²SCAN": -0.02, "rev-vdW-DF2": -0.11, "PBE0-D3(BJ)": -0.13}, "top": {"r²SCAN+rVV10": 2.48, "r²SCAN": 2.58, "rev-vdW-DF2": 2.41, "PBE0-D3(BJ)": 2.51}, "products": {"r²SCAN+rVV10": 1.51, "r²SCAN": 1.46, "rev-vdW-DF2": 1.35, "PBE0-D3(BJ)": 1.28}}, "barrier_eV": {"r²SCAN+rVV10": 2.59, "r²SCAN": 2.6, "rev-vdW-DF2": 2.52, "PBE0-D3(BJ)": 2.63}, "r²SCAN+rVV10": {"zero-point_energies_to_add_eV": {"before the top": 0.05, "top": 0.12, "products": 0.14}, "top's_imaginary_wavenumber_with_the_rest_of_the_film_held_per_cm": 805, "bare_film": {"M's_neighbours_Å": "F 1.59, O 1.61, O 1.61, O 1.61", "X's_neighbours_Å": "Si 1.59", "distances_Å": {"M–X": 1.59}, "Bader_charges": {"M": 3.27, "X": -0.85}, "gap_at_Γ_eV": {"r²SCAN+rVV10": 6.39, "PBE0-D3(BJ)": 8.41}}, "before the top": {"distances_Å": {"M–X": 1.59, "M–Y": 4.75, "Y–H": 0.75, "X–H": 3.54}, "Bader_charges": {"M": 3.27, "X": -0.85, "Y": 0.0, "H": 0.0}, "Y's_neighbours_Å": "H 0.75", "gap_at_Γ_eV": {"r²SCAN+rVV10": 6.43, "PBE0-D3(BJ)": 8.45}}, "top": {"distances_Å": {"M–X": 2.01, "M–Y": 1.66, "Y–H": 0.95, "X–H": 1.23}, "Bader_charges": {"M": 3.21, "X": -0.78, "Y": -0.47, "H": 0.45}, "gap_at_Γ_eV": {"r²SCAN+rVV10": 6.42, "PBE0-D3(BJ)": 8.44}}, "products": {"distances_Å": {"M–Y": 1.47}, "Bader_charges": {"M": 3.11, "Y": -0.65}, "Y's_neighbours_Å": "Si 1.47", "gap_at_Γ_eV": {"r²SCAN+rVV10": 6.43, "PBE0-D3(BJ)": 8.45}}, "atoms_about_M_at_the_top_Å": "Si(M) 0.00 0.00 0.00; O 1.25 1.01 -0.04; O -1.35 0.74 0.45; O 0.35 -1.09 1.17; H(Y) 0.08 -1.34 -0.97; H(H) -0.15 -0.71 -1.63; F(X) -0.43 0.46 -1.91; Si 0.76 -0.81 2.71; Si 2.00 1.84 -1.21; O -3.25 0.56 -1.34; O 1.07 2.94 -1.92; O -2.51 -1.85 -2.14; F -0.28 -0.22 -4.62", "rates": {"25 °C": {"log10_prefactor_per_s": 10.2, "log10_rate_once_there_per_s": -33.5, "log10_rate_at_1_bar_per_s": -36.3, "its_range_over_the_methods": [-38.0, -35.2], "free_energy_of_reaction_eV": 1.55}, "400 °C": {"log10_prefactor_per_s": 10.3, "log10_rate_once_there_per_s": -9.1, "log10_rate_at_1_bar_per_s": -12.3, "its_range_over_the_methods": [-13.1, -11.8], "free_energy_of_reaction_eV": 1.46}, "900 °C": {"log10_prefactor_per_s": 10.1, "log10_rate_once_there_per_s": -1.0, "log10_rate_at_1_bar_per_s": -4.2, "its_range_over_the_methods": [-4.6, -3.9], "free_energy_of_reaction_eV": 1.38}}}}, {"cell": 4, "atoms_M_and_X": [22, 44], "chosen_for": "low products", "outcome": "The path has one saddle.", "over_the_free_gas_and_the_bare_film_eV": {"before the top": {"r²SCAN+rVV10": 0.06, "r²SCAN": 0.16, "rev-vdW-DF2": 0.11, "PBE0-D3(BJ)": 0.05}, "top": {"r²SCAN+rVV10": 2.8, "r²SCAN": 2.9, "rev-vdW-DF2": 2.69, "PBE0-D3(BJ)": 2.8}, "products": {"r²SCAN+rVV10": 1.44, "r²SCAN": 1.38, "rev-vdW-DF2": 1.25, "PBE0-D3(BJ)": 1.18}}, "barrier_eV": {"r²SCAN+rVV10": 2.73, "r²SCAN": 2.74, "rev-vdW-DF2": 2.58, "PBE0-D3(BJ)": 2.75}, "r²SCAN+rVV10": {"zero-point_energies_to_add_eV": {"before the top": 0.1, "top": 0.14, "products": 0.15}, "top's_imaginary_wavenumber_with_the_rest_of_the_film_held_per_cm": 755, "bare_film": {"M's_neighbours_Å": "F 1.58, O 1.59, O 1.60, O 1.62", "X's_neighbours_Å": "Si 1.58", "distances_Å": {"M–X": 1.58}, "Bader_charges": {"M": 3.28, "X": -0.85}, "gap_at_Γ_eV": {"r²SCAN+rVV10": 6.45, "PBE0-D3(BJ)": 8.46}}, "before the top": {"distances_Å": {"M–X": 1.58, "M–Y": 3.99, "Y–H": 0.74, "X–H": 3.09}, "Bader_charges": {"M": 3.28, "X": -0.85, "Y": 0.0, "H": 0.0}, "Y's_neighbours_Å": "H 0.74", "gap_at_Γ_eV": {"r²SCAN+rVV10": 6.49, "PBE0-D3(BJ)": 8.5}}, "top": {"distances_Å": {"M–X": 2.07, "M–Y": 1.62, "Y–H": 0.98, "X–H": 1.18}, "Bader_charges": {"M": 3.22, "X": -0.77, "Y": -0.51, "H": 0.48}, "gap_at_Γ_eV": {"r²SCAN+rVV10": 6.37, "PBE0-D3(BJ)": 8.3}}, "products": {"distances_Å": {"M–Y": 1.45}, "Bader_charges": {"M": 3.13, "Y": -0.65}, "Y's_neighbours_Å": "Si 1.45", "gap_at_Γ_eV": {"r²SCAN+rVV10": 6.45, "PBE0-D3(BJ)": 8.39}}, "atoms_about_M_at_the_top_Å": "Si(M) 0.00 0.00 0.00; O 0.45 1.39 0.66; O 0.80 -0.21 -1.37; H(Y) -0.33 -1.56 0.25; O -1.59 0.20 -0.36; H(H) 0.30 -1.45 0.98; F(X) 1.04 -0.79 1.61; Si -2.37 -0.52 -1.59; O -2.15 -2.12 -1.47; O 2.23 -2.60 -0.36; F 3.45 -0.45 0.43; O -1.12 -2.32 2.70; O 0.64 -3.75 1.42; Si 0.02 -3.45 2.88", "rates": {"25 °C": {"log10_prefactor_per_s": 11.4, "log10_rate_once_there_per_s": -34.7, "log10_rate_at_1_bar_per_s": -41.9, "its_range_over_the_methods": [-43.7, -40.2], "free_energy_of_reaction_eV": 1.47}, "400 °C": {"log10_prefactor_per_s": 11.4, "log10_rate_once_there_per_s": -9.0, "log10_rate_at_1_bar_per_s": -14.9, "its_range_over_the_methods": [-15.6, -14.1], "free_energy_of_reaction_eV": 1.39}, "900 °C": {"log10_prefactor_per_s": 11.3, "log10_rate_once_there_per_s": -0.4, "log10_rate_at_1_bar_per_s": -5.7, "its_range_over_the_methods": [-6.1, -5.2], "free_energy_of_reaction_eV": 1.3}}}}, {"cell": 4, "atoms_M_and_X": [28, 43], "chosen_for": "being typical", "outcome": "The path has one saddle. The barrier counts from another minimum of the molecule's, which lies 0.16 eV under the path's start.", "over_the_free_gas_and_the_bare_film_eV": {"before the top": {"r²SCAN+rVV10": -0.11, "r²SCAN": -0.02, "rev-vdW-DF2": -0.11, "PBE0-D3(BJ)": -0.12}, "top": {"r²SCAN+rVV10": 2.57, "r²SCAN": 2.67, "rev-vdW-DF2": 2.46, "PBE0-D3(BJ)": 2.55}, "products": {"r²SCAN+rVV10": 1.5, "r²SCAN": 1.45, "rev-vdW-DF2": 1.32, "PBE0-D3(BJ)": 1.28}}, "barrier_eV": {"r²SCAN+rVV10": 2.68, "r²SCAN": 2.69, "rev-vdW-DF2": 2.57, "PBE0-D3(BJ)": 2.67}, "r²SCAN+rVV10": {"zero-point_energies_to_add_eV": {"before the top": 0.05, "top": 0.14, "products": 0.15}, "top's_imaginary_wavenumber_with_the_rest_of_the_film_held_per_cm": 739, "bare_film": {"M's_neighbours_Å": "F 1.58, O 1.60, O 1.61, O 1.61", "X's_neighbours_Å": "Si 1.58", "distances_Å": {"M–X": 1.58}, "Bader_charges": {"M": 3.28, "X": -0.85}, "gap_at_Γ_eV": {"r²SCAN+rVV10": 6.45, "PBE0-D3(BJ)": 8.46}}, "before the top": {"distances_Å": {"M–X": 1.58, "M–Y": 3.62, "Y–H": 0.75, "X–H": 3.1}, "Bader_charges": {"M": 3.28, "X": -0.85, "Y": 0.01, "H": -0.01}, "Y's_neighbours_Å": "H 0.75", "gap_at_Γ_eV": {"r²SCAN+rVV10": 6.5, "PBE0-D3(BJ)": 8.52}}, "top": {"distances_Å": {"M–X": 2.04, "M–Y": 1.6, "Y–H": 1.01, "X–H": 1.15}, "Bader_charges": {"M": 3.21, "X": -0.77, "Y": -0.53, "H": 0.52}, "gap_at_Γ_eV": {"r²SCAN+rVV10": 6.47, "PBE0-D3(BJ)": 8.43}}, "products": {"distances_Å": {"M–Y": 1.46}, "Bader_charges": {"M": 3.12, "Y": -0.65}, "Y's_neighbours_Å": "Si 1.46", "gap_at_Γ_eV": {"r²SCAN+rVV10": 6.49, "PBE0-D3(BJ)": 8.51}}, "atoms_about_M_at_the_top_Å": "Si(M) 0.00 0.00 0.00; H(Y) -1.12 -0.47 -1.05; O 0.45 1.29 -0.87; O -1.20 0.17 1.07; O 1.25 -0.37 0.98; H(H) -0.40 -1.11 -1.36; F(X) 0.67 -1.51 -1.20; Si 2.65 -1.17 1.01; O -2.41 -2.51 -1.48", "rates": {"25 °C": {"log10_prefactor_per_s": 10.0, "log10_rate_once_there_per_s": -35.2, "log10_rate_at_1_bar_per_s": -37.8, "its_range_over_the_methods": [-39.5, -36.0], "free_energy_of_reaction_eV": 1.53}, "400 °C": {"log10_prefactor_per_s": 10.2, "log10_rate_once_there_per_s": -9.9, "log10_rate_at_1_bar_per_s": -12.9, "its_range_over_the_methods": [-13.6, -12.1], "free_energy_of_reaction_eV": 1.45}, "900 °C": {"log10_prefactor_per_s": 10.1, "log10_rate_once_there_per_s": -1.4, "log10_rate_at_1_bar_per_s": -4.5, "its_range_over_the_methods": [-4.9, -4.0], "free_energy_of_reaction_eV": 1.37}}}}, {"cell": 5, "atoms_M_and_X": [34, 41], "chosen_for": "being typical", "outcome": "The path has one saddle.", "over_the_free_gas_and_the_bare_film_eV": {"before the top": {"r²SCAN+rVV10": -0.12, "r²SCAN": -0.04, "rev-vdW-DF2": -0.12, "PBE0-D3(BJ)": -0.13}, "top": {"r²SCAN+rVV10": 2.58, "r²SCAN": 2.66, "rev-vdW-DF2": 2.47, "PBE0-D3(BJ)": 2.58}, "products": {"r²SCAN+rVV10": 1.46, "r²SCAN": 1.43, "rev-vdW-DF2": 1.31, "PBE0-D3(BJ)": 1.27}}, "barrier_eV": {"r²SCAN+rVV10": 2.7, "r²SCAN": 2.7, "rev-vdW-DF2": 2.59, "PBE0-D3(BJ)": 2.71}, "r²SCAN+rVV10": {"zero-point_energies_to_add_eV": {"before the top": 0.04, "top": 0.11, "products": 0.14}, "top's_imaginary_wavenumber_with_the_rest_of_the_film_held_per_cm": 870, "bare_film": {"M's_neighbours_Å": "F 1.58, O 1.61, O 1.61, O 1.61", "X's_neighbours_Å": "Si 1.58", "distances_Å": {"M–X": 1.58}, "Bader_charges": {"M": 3.28, "X": -0.84}, "gap_at_Γ_eV": {"r²SCAN+rVV10": 6.46, "PBE0-D3(BJ)": 8.45}}, "before the top": {"distances_Å": {"M–X": 1.58, "M–Y": 3.77, "Y–H": 0.75, "X–H": 3.43}, "Bader_charges": {"M": 3.28, "X": -0.84, "Y": 0.0, "H": 0.01}, "Y's_neighbours_Å": "H 0.75", "gap_at_Γ_eV": {"r²SCAN+rVV10": 6.5, "PBE0-D3(BJ)": 8.49}}, "top": {"distances_Å": {"M–X": 1.92, "M–Y": 1.66, "Y–H": 1.0, "X–H": 1.18}, "Bader_charges": {"M": 3.22, "X": -0.77, "Y": -0.51, "H": 0.49}, "gap_at_Γ_eV": {"r²SCAN+rVV10": 6.49, "PBE0-D3(BJ)": 8.47}}, "products": {"distances_Å": {"M–Y": 1.46}, "Bader_charges": {"M": 3.12, "Y": -0.65}, "Y's_neighbours_Å": "Si 1.46", "gap_at_Γ_eV": {"r²SCAN+rVV10": 6.5, "PBE0-D3(BJ)": 8.49}}, "atoms_about_M_at_the_top_Å": "Si(M) 0.00 0.00 0.00; O 1.01 -1.19 0.43; O 0.56 1.51 0.20; O -1.16 -0.04 1.17; H(Y) -1.19 -0.55 -1.01; H(H) -0.47 -0.42 -1.68; F(X) 0.64 -0.04 -1.81; Si 2.34 -1.27 1.31; Si -2.12 1.08 1.77; O 2.18 2.28 -1.68", "rates": {"25 °C": {"log10_prefactor_per_s": 9.9, "log10_rate_once_there_per_s": -35.7, "log10_rate_at_1_bar_per_s": -37.7, "its_range_over_the_methods": [-39.0, -35.9], "free_energy_of_reaction_eV": 1.5}, "400 °C": {"log10_prefactor_per_s": 9.9, "log10_rate_once_there_per_s": -10.3, "log10_rate_at_1_bar_per_s": -12.9, "its_range_over_the_methods": [-13.5, -12.1], "free_energy_of_reaction_eV": 1.42}, "900 °C": {"log10_prefactor_per_s": 9.8, "log10_rate_once_there_per_s": -1.8, "log10_rate_at_1_bar_per_s": -4.4, "its_range_over_the_methods": [-4.8, -4.0], "free_energy_of_reaction_eV": 1.34}}}}], "run_times": ["r²SCAN+rVV10 relaxation of the film alone, in VASP, 5 runs (112 atoms): 262 to 528 s each on 16 vCPUs (AMD EPYC).", "a search for the reaction's paths with the learned potential PET-MAD and D3(BJ), 5 runs (114 atoms): 1,391 to 2,524 s each on 8 vCPUs (AMD EPYC, Intel Xeon).", "r²SCAN+rVV10 search for the saddle and its two sides, in VASP, with the learned potential PET-MAD choosing the steps, 6 runs (114 atoms): 1,898 to 3,029 s each on 16 vCPUs (AMD EPYC, Intel Xeon).", "r²SCAN+rVV10 relaxation of the products, in VASP, with the learned potential PET-MAD choosing the steps, 12 runs (112 atoms): 193 to 757 s each on 16 vCPUs (AMD EPYC, Intel Xeon).", "single points in r²SCAN+rVV10, then rev-vdW-DF2, then r²SCAN, then PBE0-D3(BJ), in VASP, 24 runs (2 to 114 atoms): 162 to 2,261 s each on 16 vCPUs (AMD EPYC, Intel Xeon).", "r²SCAN+rVV10 vibrations of the reacting atoms, by finite differences, in VASP, 24 runs (112 to 114 atoms): 432 to 1,810 s each on 16 vCPUs (AMD EPYC, Intel Xeon).", "r²SCAN+rVV10 single points with no spin, opposed spins and as a triplet, in VASP, 12 runs (112 to 114 atoms): 496 to 979 s each on 16 vCPUs (AMD EPYC, Intel Xeon).", "r²SCAN+rVV10 relaxation of the film once the gas is taken out, in VASP, with the learned potential PET-MAD choosing the steps, 6 runs (112 atoms): 131 to 465 s each on 16 vCPUs (AMD EPYC, Intel Xeon).", "r²SCAN+rVV10 relaxation and vibrations of the free gas, in VASP, 2 runs (2 atoms): 198 to 341 s each on 16 vCPUs (AMD EPYC, Intel Xeon)."]}